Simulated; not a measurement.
{"formula": "TaWS4", "space_group": "Cmm2", "property": "plasma frequency and Fermi velocity", "method": {"name": "r²SCAN+rVV10", "program": "The DFT code and BoltzTraP2 26.3.1", "known_error": "In our tests on 28 metals, its plasma frequencies missed the measured ones by 13% in the median and were mostly too high, most of all in the magnets Fe and FeSn, at 1.7 and 2.6 times the measured."}, "notes": ["BoltzTraP2 interpolated the bands from 770 irreducible k-points. The sums over the Fermi surface are at 300 K, without spin–orbit coupling. The plasma frequency is Drude's, unscreened. All electrons are taken to have one mean free path λ, which isn't calculated. Correlations that make electrons heavier are left out."], "values": {"plasma_frequency_eV": 2.14, "rms_fermi_velocity_1e5_m_per_s": 3.19, "resistivity_times_mean_free_path_1e-16_ohm_m2": 34.7, "lowest_plasma_frequency_eV": 0.67, "highest_plasma_frequency_eV": 2.89, "resistivity_times_mean_free_path_along_best_axis_1e-16_ohm_m2": 18.7, "resistivity_times_mean_free_path_along_worst_axis_1e-16_ohm_m2": 341}, "structure": {"cell": {"a": 3.26, "b": 12.374, "c": 5.64}, "sites": [["Ta", "2a", 0, 0, 0], ["W", "2b", 0, 0.5, 0.4926], ["S", "4e", 0, 0.1237, 0.6577], ["S", "4e", 0, 0.374, 0.1657]], "relaxed_in": "r²SCAN+rVV10", "starting_structure": "a calculated one from the Open Quantum Materials Database"}, "ground_state": {"method": "r²SCAN+rVV10", "program": "dft", "energy_above_hull_meV_per_atom": 17, "magnetic_order": "none"}, "notes_on_the_results": {"notes": ["The plasma frequency is 2.89 eV along c, 2.23 along a and 0.67 along b, with a root mean square of 2.14. On their own k-mesh, these sums have 0.33 states per eV and atom at the Fermi level.", "The resistivity times λ is 18.7 × 10⁻¹⁶ Ω m² along c, 33.3 along a and 341 along b, with a harmonic mean of 34.7."]}, "run_times": {"this_property": ["r²SCAN+rVV10 single point with band energies (6 atoms, 384 k-points, bands at 120 k-points): 21 s on 4 vCPUs (Intel Xeon).", "r²SCAN+rVV10 single point with band energies, 4 runs (6 atoms, 384 k-points): from 14 s (bands at 770 k-points) to 18 s (bands at 320 k-points) on 16 vCPUs (Intel Xeon), summing to 63 s.", "BoltzTraP2, band interpolation and Boltzmann transport, 3 runs (6 atoms, 2 bands): from 2 s (308 irreducible k-points) to 4 s (770 irreducible k-points) on 4 vCPUs, summing to 9 s.", "Together these used 19 vCPU-minutes."]}}